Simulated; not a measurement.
{"formula": "Ca5Pd4", "space_group": "C2/m", "property": "Bader charges", "method": {"name": "r²SCAN, with Bader's analysis of the density", "program": "our DFT code", "known_error": "In our tests on over 100 crystals, our DFT code's and VASP's mean charges of an element differed by 0.01 e in the median, and by about 0.3 e at most, in perchlorates, where our DFT code's match a calculation with all the electrons."}, "notes": ["Sites are numbered by element in the order of the structure's list, and are given only where an element's atoms differ by 0.05 e or more.", "A Bader charge is not an oxidation state: in a salt it's usually smaller, and in an alloy it also counts how the atoms share the space.", "Our own script averages the atoms' charges, and gives any maximum of the density on a bond between two like atoms of a non-metal or metalloid to those atoms.", "Electrons between the atoms, as in an electride, count as an atom's unless the density has a maximum there."], "caution": "The crystal's structure or ground state is in some doubt; see the notes after the results.", "structure": {"cell": {"a": 10.958, "b": 4.218, "c": 10.329, "beta": 111.89}, "sites": [["Ca", "2a", 0, 0, 0], ["Ca", "4i", 0.1055, 0, 0.3961], ["Ca", "4i", 0.2406, 0, 0.8213], ["Pd", "4i", 0.3861, 0, 0.3862], ["Pd", "4i", 0.4508, 0, 0.1584]], "relaxed_in": "r²SCAN", "starting_structure": "a calculated one from the Alexandria database"}, "values": {"mean_charges_e": {"Ca": 1.31, "Pd": -1.64}, "charges_of_unlike_sites_e": {"Ca1": 1.23, "Ca2": 1.35, "Ca3": 1.31, "Pd1": -1.52, "Pd2": -1.75}, "mean_basin_volumes_Å3": {"Ca": 15.5, "Pd": 35.9}}, "ground_state": {"method": "r²SCAN", "program": "our DFT code", "energy_above_hull_meV_per_atom": 23, "magnetic_order": "none"}, "notes_on_the_results": {"notes": ["The remaining notes are on the crystal's structure and ground state.", "Another structure of this formula, one built by analogy with a form of Sr₅Pb₄, in space group Pnma, lies 22 meV per atom below the crystal."]}, "run_times": {"this_property": ["Our DFT code, r²SCAN single point with Bader charges (9 atoms, 400 k-points): 10 s on 16 vCPUs (AMD EPYC)."]}}